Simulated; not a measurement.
{"formula": "Ba4PtO6", "space_group": "R-3c", "property": "dielectric response", "method": {"name": "r²SCAN perturbation theory, at 0 K", "program": "dft", "known_error": "In our tests against measurements, in r²SCAN, electronic permittivities under 5, in transition metals' compounds, were typically 10% off (4 crystals), and static ones under 20 were 4% off (85, mostly measured at room temperature)."}, "notes": ["The indices and the reflectance, at normal incidence, hold well below the gap and above the vibrations, and the polarisability is by Clausius and Mossotti's relation. A single permittivity is a mean over directions, and the single index and the reflectance follow from the mean electronic permittivity. The principal indices are listed lowest first, and the birefringence is their spread.", "Tensors have x along a and y in the plane of a and b, and a Born tensor is that of the atom at its site's listed position, with a row for each direction of the field. An element's sites are numbered in the structure's order.", "The listed frequencies are harmonic, at Γ and transverse, with each degenerate set given once. Stability away from Γ wasn't calculated.", "The values leave out spin–orbit coupling.", "The remaining notes are on the crystal's structure and ground state.", "In our tests on compounds of Rh, Ir, Pd, Pt or Au with oxygen or a halogen, the gap in r²SCAN was typically 30 to 50% narrower than HSE06's, which may itself be too wide."], "values": {"static_permittivity": 17.7, "electronic_permittivity": 4.55, "ionic_permittivity": 13.2, "refractive_index": 2.13, "principal_refractive_indices": [2.116, 2.116, 2.167], "birefringence": 0.052, "reflectance_below_the_gap": 0.131, "electronic_polarisability_Å3_per_formula_unit": 24.9, "static_permittivity_tensor": [[17.8, 0, 0], [0, 17.8, 0], [0, 0, 17.5]], "electronic_permittivity_tensor": [[4.48, 0, 0], [0, 4.48, 0], [0, 0, 4.7]], "born_charges_e": [{"site": "Ba1", "mean": 2.83, "tensor": [[1.87, 0, 0], [0, 1.87, 0], [0, 0, 4.77]]}, {"site": "Ba2", "mean": 2.81, "tensor": [[2.59, 0, 0], [0, 3.35, 0.73], [0, 0.58, 2.51]]}, {"site": "Pt", "mean": 2.11, "tensor": [[2.11, 0, 0], [0, 2.11, 0], [0, 0, 2.12]]}, {"site": "O", "mean": -2.23, "tensor": [[-1.86, 0.38, -0.27], [0.32, -2.43, 0.52], [-0.23, 0.49, -2.4]]}], "infrared_active_frequencies_cm-1": [78, 90, 93, 94, 114, 121, 137, 166, 274, 293, 313, 347, 354, 366, 392, 409, 461], "permittivity_that_each_adds": [0.79, 1.41, 2.9, 0.21, 0.46, 0.82, 2.14, 1.44, 0.01, 0.36, 0.04, 0.02, 0.55, 0.01, 0.65, 1.24, 0.13], "other_optical_frequencies_cm-1": [54, 79, 80, 82, 115, 118, 119, 130, 144, 172, 186, 208, 232, 263, 297, 308, 331, 360, 415, 426, 447, 470, 482, 501, 513], "highest_polar_longitudinal_frequency_cm-1": 522}, "structure": {"cell": {"a": 10.244, "c": 12.706}, "sites": [["Ba", "6a", 0, 0, 0.25], ["Ba", "18e", 0.3689, 0, 0.25], ["Pt", "6b", 0, 0, 0], ["O", "36f", 0.0217, 0.1769, 0.4057]], "relaxed_in": "r²SCAN", "starting_structure": "a measured one from the Crystallography Open Database"}, "ground_state": {"method": "r²SCAN", "program": "dft", "energy_above_hull_meV_per_atom": 0, "magnetic_order": "none"}, "notes_on_the_results": {"notes": ["Of the 13.2 that the ions add to the mean permittivity, 2.90 comes from the vibration at 93 cm⁻¹ (kinetic energy 64% Ba and 27% Pt), 2.14 from that at 137 cm⁻¹ (77% Ba and 15% Pt) and 1.44 from that at 166 cm⁻¹ (64% Ba, 24% Pt and 11% O). The lowest vibration that adds 0.1 or more is at 78 cm⁻¹ (91% Ba), and adds 0.79. The polar vibrations' mean frequency, weighted by what each adds and taken over inverse squares, is 118 cm⁻¹.", "The lowest optical vibration's kinetic energy is 92% Ba, and the highest one's 100% O.", "The structure's symmetry forbids piezoelectricity."]}, "run_times": {"this_property": ["r²SCAN DFPT Γ-point phonons, permittivity and Born charges with their ground state (22 atoms, 54 k-points, 54-point k-mesh for the density and further k-points of its own for the field's response): 72 s on 16 vCPUs (AMD EPYC)."]}}